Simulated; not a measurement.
{"step": "Cu(hfac)(cod)* → Cu(CF3C(O)CC(CF3)O)(cod)* + H*", "covered_by": "CH3CH(CH2)CH3*, 3 in the cell, or 1.6 a nm²", "abbreviations": {"CH3CH(CH2)CH3": "isobutyl, C4H9", "cod": "1,5-cyclooctadiene, C8H12", "hfac": "hexafluoroacetylacetonate, C5HO2F6"}, "face": "θ-CuAl₂(001)", "about": "Part of a network of reactions for the thermal atomic layer deposition of CuAl2 on itself. The slab was cut from the crystal at rev-vdW-DF2's lattice (a = 6.044, c = 4.870 Å), and is 7.1 Å thick, with its lowest 55% of atoms held and Al outermost. In rev-vdW-DF2 it had the lowest surface energy of 29 endings of 9 low-index faces that aren't polar, each in its smallest cell, at chemical potentials midway between those of the film's equilibria with its two neighbouring solids. In rev-vdW-DF2's tests of this slab with Cl, CO and an adatom, a finer k-mesh than the energies' moved an energy of adsorption by up to 0.07 eV (5.8%), a wider cell (where the site was the same) by 0.02 eV (1.8%), and more held layers by 0.10 eV (8.0%), where the percentages are of those energies' mean size. The film is taken to be this form of the crystal, though it may grow in another, or be amorphous.", "method": "Plane-wave PAW DFT in our DFT code. rev-vdW-DF2 made the structures and vibrations, from starts that learned potentials proposed, and r²SCAN+rVV10, optB88-vdW and RPBE are single points on those structures. optB88-vdW is close kin to rev-vdW-DF2, so their agreement shows little. RPBE has no dispersion, so it binds large fragments too weakly, to the slab and to each other. A star marks what is adsorbed. Energies are electronic, with no zero-point energy unless they say so. PET-MAD ran with D3 dispersion. The slab is Al80Cu30, with its lowest 60 atoms held, in a cell of 1.83 nm² by 27.5 Å, with a dipole correction. Its k-mesh is 2×2 shifted for structures and 3×3 for energies, which are extrapolated from a Gaussian smearing of 0.2 eV. Each energy had a search for lower electronic states. rev-vdW-DF2's also tested for a magnet, and the other methods have spin only where it found one. In a bond or a structure the slab's atoms are marked (s) and the layer's (l), and z is from the slab's highest atom under the layer alone. Atoms count as bonded within 1.22 times the sum of their covalent radii plus 0.1 Å, and hollows of different stacking aren't told apart. Wavenumbers are with the slab held still, so by the reduced mass the stretch of a bond to one of its atoms is too low, by up to about half where that atom is much the lighter. The layer is held still too, so the stretch of a heavy atom's bond to one of its light atoms can be several times too low. The layer's copies are spectators, and whatever the equation names is added to them. Every structure has that same count, which stay whole on the slab but are arranged anew, and its energy is taken against the layer alone, as its own search arranged it, which needn't be the lowest way. What is added can squeeze the spectators into the rest of a small cell, which can cost more than on a wide face at this coverage. Only a metal atom that is added, bare or in a complex, may bond to spectators, and not if one of its ligands is their like. Any other bond to one counts as another species, and so as another step. Whether such a layer would form, or last at a process's temperature, isn't tested here. Each reactant and product is at its lowest found, in a cell of its own with the whole layer. But Cu(hfac)(cod)* was sought by landing the free molecule, so a lower form may lie behind a barrier. A path may pass through such a form, and the values still count from the given one.", "the_layer_alone_in_rev-vdW-DF2": {"copies_by_their_bonds": {"C to 1 Al": 3}}, "search": "The learned potential PET-MAD began 18 scans and 40 guesses with the bonds half made, tried tops in 112 further arrangements of the spectators, and refined the lowest. A further search put DFT's top on the clean face among the spectators. DFT tried only the lowest few paths, and a lower one may exist. Moves between sites, of the spectators too, are taken to be faster than the step.", "known_errors": ["Against 15 barriers of small molecules on Ru, Rh, Ir and NiAl, derived from measurements (three are those of functionals that match molecular beams, one of them RPBE), the mean absolute error was 0.41 eV (46% of the mean size) in rev-vdW-DF2, 0.50 (55%) in r²SCAN+rVV10, 0.35 (39%) in optB88-vdW and 0.16 (18%) in RPBE. On average rev-vdW-DF2 put the 7 from the gas 0.56 eV (77%) too low, the 5 splittings on the surface 0.29 eV (31%) too low and the 3 recombinations 0.28 eV (22%) too high. In rev-vdW-DF2, 29 differences between them of over 0.2 eV (0.87 on average) were 58% off, and 86% had the right sign. So rev-vdW-DF2 missed our pass mark (0.2 eV and 25%, with differences under 50% off and 85% right in sign). RPBE met it. Trends between faces are barely tested. No measured case had a halogen, a precursor or a large ligand, or was on Mo or a silicide.", "In all 26 whole reactions that were checked against tabulated enthalpies (of metal halides, carbonyls and RuO₄), all four methods put the way from the gaseous precursor to the film too far uphill, by a mean 1.6 to 1.9 eV a molecule (47% to 57% of the mean size). Their spread doesn't show this error, and how it's shared among the steps is unknown.", "That check is of clean faces. Among spectators only two values were checked, water's binding among O on Ru and CO's barrier to burning among O on Rh (with 0.44 of a layer, against the measured 0.5), and the mean absolute error was 0.18 eV (20% of the mean size) in rev-vdW-DF2, 0.33 (37%) in r²SCAN+rVV10, 0.18 (21%) in optB88-vdW and 0.27 (30%) in RPBE. These are too few for a pass.", "A lower arrangement may exist. A fragment that is no step's reactant has seldom had such a start.", "It found one for 1 of the 2 that had none.", "In 14 random cases with no spin in the narrower cells, VASP's r²SCAN+rVV10 gave the saddles' heights over their two ends within 0.008 eV of this program's on average (1.0% of their mean size), and 0.04 eV at worst."], "outcome": "The top is a saddle that was converged on DFT's forces, with a negative curvature along its mode. DFT relaxations from its two sides gave the structures before and after it. Those could stop at 0.05 eV/Å, so either may be a shelf and no true minimum.", "top_above_the_reactants_eV": {"covered": {"rev-vdW-DF2": 2.14, "r²SCAN+rVV10": 2.38, "optB88-vdW": 2.17, "RPBE": 2.02, "range": "0.36 eV, 17% of their mean size (0.24 eV without RPBE)"}}, "top_above_the_free_molecule_eV": {"covered": {"rev-vdW-DF2": -1.3, "r²SCAN+rVV10": -1.44, "optB88-vdW": -1.72, "RPBE": 1.73, "range": "3.45 eV, 223% of their mean size (0.42 eV without RPBE)", "signs": "differ, but only by RPBE's"}, "clean": {"r²SCAN+rVV10": -1.19, "optB88-vdW": -1.39, "RPBE": 1.21}}, "rise_of_the_top_from_the_clean_face_eV": {"r²SCAN+rVV10": -0.26, "optB88-vdW": -0.34, "RPBE": 0.52, "signs": "differ, but only by RPBE's"}, "entrance": "PET-MAD pressed the molecule through the layer onto the slab and lifted it off in several ways, and DFT relaxed only the highest point of the lowest one or two, with the height of its centre held and springs that keep its bonds from stretching far, which can raise it. A point whose layer then moved by over 0.8 Å is passed over, so the easiest way in may be lower. It lay 4.7 Å from the slab, and at -0.37 eV against the free molecule in rev-vdW-DF2. So no clear barrier over the gas was seen, but the potential may hide one further in. The layer moved by up to 0.7 Å in that relaxation, so a point further in may lie higher.", "rates": {"about": "By transition-state theory, at kT/h over the highest in free energy of the top and the two sides, with no tunnelling, diffusion or count of equivalent paths. Where two fragments meet, a constant is per site, and is to be multiplied by both coverages. The adsorbate's atoms vibrate harmonically on a rigid slab, with imaginary modes and those under 50 cm⁻¹ raised to that, which understates the entropy of what is loosely bound. They leave out the layer's own vibrations and the entropy of its arrangements. The products apart have no energy here, so no rise to them is counted.", "°C": [200, 300, 400], "forward": {"rev-vdW-DF2_zero_point_change_to_the_top_eV": -0.24, "rev-vdW-DF2_prefactor_over_the_top_at_300_°C_per_s": "2.0e+13", "log10_rate_constant_per_s": {"rev-vdW-DF2": [-7.0, -3.4, -0.8], "r²SCAN+rVV10": [-9.6, -5.5, -2.6], "optB88-vdW": [-7.3, -3.6, -1.0], "RPBE": [-5.8, -2.4, 0.0], "range": [3.8, 3.1, 2.6], "range_without_RPBE": [2.6, 2.1, 1.8]}}, "from_the_gas": {"about": "Of an ideal gas that is trapped at every collision, and then either leaves or takes this step, on 15 sites a nm². It assumes a free way to where the path begins, which may be a ready hole in the layer, so the real chance may be orders of magnitude lower.", "collisions_per_site_and_s_at_10_Pa": [4100.0, 3800.0, 3500.0], "log10_chance_per_collision_if_the_way_in_is_free": {"rev-vdW-DF2": [0.0, 0.0, 0.0], "r²SCAN+rVV10": [0.0, 0.0, 0.0], "optB88-vdW": [0.0, 0.0, 0.0], "RPBE": [-22.4, -19.5, -17.4], "range": [22.4, 19.5, 17.4], "range_without_RPBE": [0.0, 0.0, 0.0]}}}, "in_rev-vdW-DF2": {"apart": {"Cu(hfac)(cod)*": "Cu to 2 Al; O to 1 Al (×2); C to 1 Al"}, "along_the_path": {"before": {"eV_against_the_top_on_the_structures_mesh": -2.14, "parting_C24–H25_Å": 1.09, "bonded": "Cu to 2 Al; O to 1 Al (×2); C to 1 Al"}, "top": {"eV_against_the_top_on_the_structures_mesh": 0.0, "parting_C24–H25_Å": 1.78, "bonded": "Cu to 2 Al; O to 1 Al (×2); C to 1 Al (×3); H to 2 Al"}, "after": {"eV_against_the_top_on_the_structures_mesh": -0.61, "parting_C24–H25_Å": 2.87, "bonded": "Cu to 3 Al; O to 1 Al (×2); C to 1 Al (×3); H to 2 Al"}}, "at_the_top": {"bonds_to_the_slab_Å": {"Cu1–Al(s)": [2.51, 2.52], "O22–Al(s)": [1.79], "C23–Al(s)": [2.27], "C24–Al(s)": [2.49], "H25–Al(s)": [1.91, 1.93], "C26–Al(s)": [2.17], "O27–Al(s)": [1.82]}, "own_bonds_Å": {"Cu1–C2": 2.17, "Cu1–C4": 2.16, "C2–C4": 1.38, "C4–C6": 1.51, "C6–C9": 1.55, "C9–C12": 1.51, "C12–C14": 1.35, "C14–C16": 1.5, "C2–C19": 1.5, "C16–C19": 1.55, "O22–C23": 1.4, "C23–C24": 1.39, "C24–C26": 1.43, "Cu1–O27": 2.18, "C26–O27": 1.45, "C26–C28": 1.52, "C28–F29": 1.37, "C28–F30": 1.37, "C28–F31": 1.35, "C23–C32": 1.52, "C32–F33": 1.36, "C32–F34": 1.35, "C32–F35": 1.38}, "bader_charge_e": -3.6, "bader_charges_e": {"Cu1": 0.0, "C2": -0.1, "C4": -0.1, "C6": 0.05, "C9": 0.04, "C12": -0.09, "C14": -0.05, "C16": 0.05, "C19": 0.04, "O22": -1.3, "C23": 0.2, "C24": -0.18, "C26": 0.03, "O27": -1.27, "C28": 1.68, "F29": -0.66, "F30": -0.63, "F31": -0.65, "C32": 1.68, "F33": -0.62, "F34": -0.65, "F35": -0.66}, "work_function_eV": {"the_layer_alone": 4.14, "with_it": 4.13}, "wavenumbers_cm-1": "947i 31 40 43 53 57 60 66 71 75 79 82 95 110 116 144 158 160 177 186 194 230 246 262 271 303 308 320 340 373 377 392 432 441 472 478 501 517 518 547 562 589 606 642 661 676 718 721 730 740 766 803 803 816 844 859 879 893 947 949 964 976 986 989 1002 1007 1023 1058 1061 1066 1079 1098 1150 1161 1168 1177 1207 1220 1237 1250 1293 1302 1330 1340 1379 1387 1404 1411 1416 1438 1468 1552 1614 2901 2901 2925 2956 2961 2973 2986 3004 3010 3024 3055 3061", "to_the_nearest_spectators_Å": ["H7–H(l) 2.10", "H5–H(l) 2.15", "F29–H(l) 2.60"], "structure_Å": "Cu1 0.00 0.00 1.70; C2 -0.73 0.85 3.55; H3 -1.73 1.13 3.20; C4 0.32 1.61 3.10; H5 0.07 2.46 2.45; C6 1.72 1.61 3.67; H7 2.15 2.61 3.50; H8 1.67 1.48 4.76; C9 2.69 0.58 3.05; H10 3.59 0.49 3.70; H11 3.06 0.97 2.09; C12 2.11 -0.79 2.80; H13 2.56 -1.34 1.96; C14 1.21 -1.47 3.55; H15 0.91 -2.46 3.20; C16 0.59 -0.99 4.83; H17 0.35 -1.87 5.45; H18 1.31 -0.39 5.40; C19 -0.72 -0.20 4.63; H20 -1.54 -0.91 4.40; H21 -1.01 0.28 5.59; O22 -2.82 0.47 1.36; C23 -3.75 -0.54 1.59; C24 -3.49 -1.89 1.73; H25 -4.76 -2.74 0.81; C26 -2.26 -2.60 1.54; O27 -0.99 -1.91 1.39; C28 -2.10 -3.69 2.58; F29 -0.99 -4.47 2.36; F30 -1.94 -3.20 3.85; F31 -3.16 -4.53 2.61; C32 -4.89 -0.01 2.45; F33 -4.47 0.21 3.73; F34 -5.96 -0.83 2.51; F35 -5.35 1.22 2.02; Al(s) -0.32 -1.55 -0.26; Al(s) 0.61 1.09 -0.47; Al(s) -2.46 0.89 -0.35; Al(s) -4.65 -1.24 -0.38; Al(s) -5.57 -3.84 -0.55; Al(s) -2.44 -3.55 -0.40; H(l) 4.12 3.16 3.98; H(l) -1.96 3.01 2.03; H(l) 0.56 -5.76 3.99"}}, "notes": ["The two faces' tops are bound in unlike ways, so their difference includes a change of path."], "doubts": ["Some of these results are doubtful; see the notes after them."], "notes_on_the_results": {"doubts": ["Cu(hfac)(cod)*, with the layer, moves an atom of the slab by about 0.97 Å, so it doesn't simply lie on the face as that was cut.", "In rev-vdW-DF2 2 of 5 starts of Cu(hfac)(cod)* didn't stay as they were. The lowest of those became Cu(cod)* + hfac*, 0.11 eV below the given state, which may be short-lived.", "On PET-MAD 16 of 112 starts of Cu(hfac)(cod)* broke up, so it may split where it reaches the slab, as most of those starts put it in a ready hole in the layer. Its state is only the lowest that stayed whole."]}, "run_times": ["a search for a fragment's layers with the learned potential PET-MAD (266 atoms): 10,090 s on 16 vCPUs (AMD EPYC).", "anneals by molecular dynamics, and relaxations with a learned potential, and not DFT (149 atoms): 92 s on one shared H100.", "relaxations with a learned potential, and not DFT (149 atoms): 2 s on one shared H100.", "rev-vdW-DF2 relaxation of a slab in our DFT code, 5 runs (149 atoms): 176 to 1,263 s each on 16 vCPUs (AMD EPYC, Intel Xeon).", "rev-vdW-DF2 single point on a slab in our DFT code, with a search for lower electronic states, 5 runs (149 to 184 atoms): 37 to 499 s each on 16 vCPUs (AMD EPYC, Intel Xeon).", "a search for a fragment's poses with the learned potential PET-MAD (145 atoms): 3,083 s on 16 vCPUs (AMD EPYC).", "a search for a step's saddles with the learned potential PET-MAD, 3 runs (145 to 184 atoms): 2,136 to 4,766 s each on 16 vCPUs (AMD EPYC, Intel Xeon).", "a search for a fragment's poses among spectators with the learned potential PET-MAD (184 atoms): 4,749 s on 16 vCPUs (AMD EPYC).", "rev-vdW-DF2 search for a saddle and its ends in our DFT code, with the learned potential PET-MAD choosing the steps, 2 runs (184 atoms): 1,178 to 5,550 s each on 16 vCPUs (AMD EPYC).", "r²SCAN+rVV10 single point on a slab in our DFT code, with a search for lower electronic states, 3 runs (149 to 184 atoms): 313 to 386 s each on 16 vCPUs (AMD EPYC, Intel Xeon).", "optB88-vdW single point on a slab in our DFT code, with a search for lower electronic states, 3 runs (149 to 184 atoms): 80 to 149 s each on 16 vCPUs (Intel Xeon).", "RPBE single point on a slab in our DFT code, with a search for lower electronic states, 3 runs (149 to 184 atoms): 121 to 188 s each on 16 vCPUs (AMD EPYC, Intel Xeon).", "rev-vdW-DF2 force constants of an adsorbate by finite differences in our DFT code, 6 runs (184 atoms): 1,255 to 3,179 s each on 16 vCPUs (AMD EPYC, Intel Xeon)."]}